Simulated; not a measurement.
{"formula": "TiS3", "space_group": "Cmcm", "property": "Raman spectrum", "method": {"name": "harmonic modes at Γ, from force constants by displacements in r²SCAN+rVV10, and Born charges and Raman tensors by perturbation theory in r²SCAN, with Placzek's formula for a powder's areas at 532 nm and 300 K, off resonance", "program": "The DFT code, with our own scripts for the modes, their symmetries and their areas", "known_error": "In our tests on 40 insulators, half of 110 measured Raman lines were met within 1.4%, and nine in ten within 7%."}, "notes": ["Strongest means of largest area. Widths aren't calculated, and a narrow line may stand taller.", "Only a few kinds of bond are examined in naming a mode's motion, so it may also stretch others.", "Wavevectors q are in the reciprocal axes of the conventional cell. After ≡ comes the shortest equivalent one."], "caution": "Some of these results are doubtful; see the notes after them.", "values": {"lines_allowed_by_symmetry": 12, "strongest_line_cm-1": null, "strongest_line_percent_of_area": null, "strongest_line_efficiency_1e-9_per_cm_per_sr": null, "total_efficiency_1e-9_per_cm_per_sr": null, "lines": [{"frequency_cm-1": 70, "symmetry": "B1g", "area_percent_of_strongest": null, "kinetic_energy_and_motion": "S 95%; shifts S₂ groups"}, {"frequency_cm-1": 83, "symmetry": "B2g", "area_percent_of_strongest": null, "kinetic_energy_and_motion": "S 100%; turns S₂ groups"}, {"frequency_cm-1": 114, "symmetry": "B1g", "area_percent_of_strongest": null, "kinetic_energy_and_motion": "S 60%, Ti 40%"}, {"frequency_cm-1": 119, "symmetry": "B3g", "area_percent_of_strongest": null, "kinetic_energy_and_motion": "S 70%, Ti 30%; shifts S₂ groups"}, {"frequency_cm-1": 177, "symmetry": "Ag", "area_percent_of_strongest": null, "kinetic_energy_and_motion": "S 71%, Ti 29%; shifts S₂ groups"}, {"frequency_cm-1": 222, "symmetry": "B3g", "area_percent_of_strongest": null, "kinetic_energy_and_motion": "S 98%"}, {"frequency_cm-1": 269, "symmetry": "B3g", "area_percent_of_strongest": null, "kinetic_energy_and_motion": "Ti 68%, S 32%; stretches Ti–S"}, {"frequency_cm-1": 297, "symmetry": "B1g", "area_percent_of_strongest": null, "kinetic_energy_and_motion": "S 82%, Ti 18%"}, {"frequency_cm-1": 301, "symmetry": "B1g", "area_percent_of_strongest": null, "kinetic_energy_and_motion": "S 63%, Ti 37%; stretches Ti–S"}, {"frequency_cm-1": 305, "symmetry": "Ag", "area_percent_of_strongest": null, "kinetic_energy_and_motion": "S 80%, Ti 20%"}, {"frequency_cm-1": 371, "symmetry": "Ag", "area_percent_of_strongest": null, "kinetic_energy_and_motion": "S 51%, Ti 49%; stretches Ti–S"}, {"frequency_cm-1": 569, "symmetry": "Ag", "area_percent_of_strongest": null, "kinetic_energy_and_motion": "S 98%; stretches S–S"}], "optical_modes_by_where_symmetry_allows_them": {"Raman": "4Ag + 4B1g + B2g + 3B3g", "infrared": "2B1u + 3B2u + 3B3u", "neither Raman nor infrared": "Au"}, "mean_electronic_permittivity": 9.56}, "structure": {"cell": {"a": 4.993, "b": 17.749, "c": 3.404}, "sites": [["Ti", "4c", 0, 0.175, 0.25], ["S", "4c", 0, 0.7253, 0.25], ["S", "8g", 0.204, 0.9095, 0.25]], "relaxed_in": "r²SCAN+rVV10", "starting_structure": "a calculated one from the Alexandria database"}, "ground_state": {"method": "r²SCAN+rVV10", "program": "dft", "energy_above_hull_meV_per_atom": 5, "magnetic_order": "none"}, "notes_on_the_results": {"notes": ["In r²SCAN+rVV10 the least direct gap is only 0.40 eV, under our limit of 0.7 eV, below which a response of third order depends strongly on the gap, and may not be converged. So the lines' areas are unsettled, and nothing that rests on them counts as a value.", "By the unsettled areas, the line of largest area, at 305 cm⁻¹ and of symmetry Ag, has an efficiency of 8050 × 10⁻⁹ per cm and steradian, and 18% of the area of all the lines. Together, they have 44707 × 10⁻⁹ per cm and steradian.", "The line at 83 cm⁻¹ is 98% as strong as the strongest, so a small error could make them change places.", "In the vibration at 305 cm⁻¹, with the largest move of an atom taken as 0.1 Å, the first-order changes of length include +0.02 Å for S–S (2.04 Å long) and −0.05 to +0.05 Å for Ti–S (2.46 to 2.65 Å long, and changing most at 2.49).", "For the three strongest lines by the unsettled areas, the sites with at least 15% of the kinetic energy are: S1 (56%), S2 (25%) and Ti (20%) in the Ag line at 305 cm⁻¹; S2 (100%) in the B2g line at 83 cm⁻¹; S2 (98%) in the Ag line at 569 cm⁻¹. An element's sites are numbered in the structure's order.", "With a least direct gap of only 0.40 eV in r²SCAN+rVV10, the Raman strengths are rough, and in our test a gap of 1.2 eV gave ZnO the wrong strongest line. They grow fast as a gap narrows, so any error in the gap shows in them, and a laser of 2.33 eV that is near the real gap, or above it, gives other strengths, by resonance.", "Its harmonic spectrum, by frozen waves, has a mode of 21i cm⁻¹ at the zone-boundary point q = (1, 0, 0) ≡ (0, 1, 0), so the crystal may distort at 0 K, and all of this is for the undistorted structure.", "The remaining notes are on the crystal's structure and ground state.", "The crystal lies 5 meV per atom above another structure of this formula, a measured one (COD 1520546) in space group P2_1/m.", "In r²SCAN+rVV10, a gap as narrow as this crystal's is often half the real one, or less."]}, "run_times": {"this_property": ["r²SCAN+rVV10 finite-difference Γ-point phonons with their ground state (8 atoms, 288 k-points): 40 s on 16 vCPUs (AMD EPYC).", "r²SCAN DFPT permittivity and Born charges with their ground state (8 atoms, 288 k-points, further k-points of its own for the field's response): 39 s on 16 vCPUs (AMD EPYC).", "r²SCAN DFPT Raman tensors and χ⁽²⁾ with their ground state (8 atoms, 60 k-points, 480-point k-mesh for the density and further k-points of its own for the field's response): 82 s on 16 vCPUs (AMD EPYC).", "Together these used 43 vCPU-minutes."]}}